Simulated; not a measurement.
{"formula": "RuGa2", "space_group": "Fddd", "property": "self-trapping of a carrier as a small polaron", "of": {"carrier": "hole"}, "method": {"name": "r²SCAN supercell at one k-point, searched from several distortions in PBEsol, with the carrier's self-interaction avoided by taking its energy from an orbital of the distorted, neutral cell and its forces from a run with a twentieth of it", "program": "VASP 6.6.1, with our DFT code for the permittivities", "known_error": "In 34 cases in oxides and halides, of which only three were free holes, it agreed with measurement on whether a carrier traps itself."}, "notes": ["The remaining notes are on the crystal's structure and ground state.", "In an intermetallic compound, boride, carbide or silicide of a transition metal, the gap in r²SCAN can be too wide as well as too narrow."], "caution": "Some of these results are doubtful; see the notes after them.", "structure": {"origin_choice": 2, "cell": {"a": 4.726, "b": 8.186, "c": 8.682}, "sites": [["Ru", "8a", 0.125, 0.125, 0.125], ["Ga", "16f", 0.125, 0.4556, 0.125]], "relaxed_in": "r²SCAN", "starting_structure": "a calculated one from the Materials Project"}, "values": {"trapping_energy_eV": 0.0}, "ground_state": {"method": "r²SCAN", "program": "our DFT code", "energy_above_hull_meV_per_atom": 0, "magnetic_order": "none"}, "notes_on_the_results": {"notes": ["The supercell has 48 atoms, and its images lie 9.5 Å apart. In that cell, at one mean-value k-point, away from Γ, VASP relaxed four starting distortions with PBEsol, in which none bound the hole, and then the likeliest of them with r²SCAN. In r²SCAN, at that k-point, the undistorted cell's highest filled orbital is 94% on Ru and 6% on Ga, counting only what lies within spheres about the atoms.", "No self-trapped hole was found. From the likeliest starting structure it spread too far to count as localised in both functionals, even when the forces that it exerts on the atoms were artificially increased. So the trapping energy is given as 0. A large polaron, wider than the cell, isn't ruled out.", "A starting distortion around a single atom was calculated for Ru and Ga. Much of the valence-band top lies on Ru."]}, "run_times": {"this_property": ["Our DFT code, r²SCAN single point (6 atoms, 5×5×5 k-mesh): 5 s on 4 vCPUs (AMD EPYC).", "Our DFT code, r²SCAN DFPT Γ-point phonons, permittivity and Born charges with their ground state (6 atoms, 256 k-points, 11×11×11 k-mesh for the density and further k-points of its own for the field's response): 62 s on 16 vCPUs (AMD EPYC)."]}}